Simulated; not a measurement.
{"step": "cyclo[C(CHC)CH(O)CHCCHCH]* → cyclo[C(CHC)CH(O)CHCCCH]* + H*", "face": "Ru(10-11)", "about": "Part of a network of reactions for the thermal atomic layer deposition of Ru on itself. The slab was cut from the crystal at rev-vdW-DF2's lattice (a = 2.711, c = 4.276 Å), and is 6.5 Å thick, with its lowest 50% of atoms held. In rev-vdW-DF2 its surface energy is 10% above that of the lowest face that was tried, (0001). In rev-vdW-DF2's tests of this slab with Cl, CO and an adatom, a finer k-mesh than the energies' moved an energy of adsorption by up to 0.02 eV (1.0%), a wider cell (where the site was the same) by 0.008 eV (0.4%), and more held layers by 0.09 eV (4.8%), where the percentages are of those energies' mean size.", "method": "Plane-wave PAW DFT in our DFT code. rev-vdW-DF2 made the structures and vibrations, from starts that learned potentials proposed, and r²SCAN+rVV10, optB88-vdW and RPBE are single points on those structures. optB88-vdW is close kin to rev-vdW-DF2, so their agreement shows little, and RPBE has no dispersion, so it binds large fragments too weakly. A star marks what is adsorbed. Each fragment is alone in its cell on a clean face, where a film that grows is crowded and rough. Energies are electronic, with no zero-point energy unless they say so. The slab is Ru56, with its lowest 28 atoms held, in a cell of 0.93 nm² by 22.5 Å, with a dipole correction. Its k-mesh is 2×2 shifted for structures and 3×3 for energies, which are extrapolated from a Gaussian smearing of 0.2 eV. Each energy had a search for lower electronic states. rev-vdW-DF2's also tested for a magnet, and the other methods have spin only where it found one. Wavenumbers are with the slab held still, so by the reduced mass the stretch of a bond to one of its atoms is too low, by up to about half where that atom is much the lighter. Reactants and products are each at their lowest found, and apart, from runs that aren't among those timed here. Atoms count as bonded within 1.22 times the sum of their covalent radii plus 0.1 Å, and hollows of different stacking aren't told apart.", "search": "The learned potential PET-MAD began 18 scans and 40 guesses with the bonds half made, and refined the lowest, which it also tried at 24 other places. Another learned potential climbed from 32 copies of the lowest tops. DFT tried 2 of the lowest paths, and a lower one may exist. Moves between sites and conformers are taken to be faster than the step. One calculator jumped between all these structures, which is the likely cause of any warning on its trajectory's energy.", "known_errors": ["Against 15 barriers of small molecules on Ru, Rh, Ir and NiAl, derived from measurements (three are those of functionals that match molecular beams, one of them RPBE), the mean absolute error was 0.41 eV (46% of the mean size) in rev-vdW-DF2, 0.50 (55%) in r²SCAN+rVV10, 0.35 (39%) in optB88-vdW and 0.16 (18%) in RPBE. On average rev-vdW-DF2 put the 7 from the gas 0.56 eV (77%) too low, the 5 splittings on the surface 0.29 eV (31%) too low and the 3 recombinations 0.28 eV (22%) too high. In rev-vdW-DF2, 29 differences between them of over 0.2 eV (0.87 on average) were 58% off, and 86% had the right sign. So rev-vdW-DF2 missed our pass mark (0.2 eV and 25%, with differences under 50% off and 85% right in sign). RPBE met it. Trends between faces are barely tested. No measured case had a halogen, a precursor or a large ligand, or was on Mo or a silicide.", "A random 162 steps were searched again on PET-MAD alone, about three times as hard and from another seed. In rev-vdW-DF2 its top was over 0.1 eV lower (about 14% of a typical barrier) in 24, and that much higher in 11. Only 10 of the lower ones were converged saddles that lead to the products, and those were at most 0.5 eV lower.", "As a test of the program alone, VASP made r²SCAN+rVV10 single points on the same structures for 1099 steps of smaller fragments without spin. Its barriers differed from our DFT code's by a mean 0.004 eV (0.6% of their mean size), and by at most 0.03."], "outcome": "The top is a saddle that was converged on DFT's forces, with a negative curvature along its mode. DFT relaxations from its two sides gave the structures before and after it. Those could stop at 0.05 eV/Å, so either may be a shelf and no true minimum.", "top_above_the_reactants_eV": {"rev-vdW-DF2": 0.71, "r²SCAN+rVV10": 0.74, "optB88-vdW": 0.75, "RPBE": 0.75, "range": "0.04 eV, 5% of their mean size (0.04 eV without RPBE)"}, "reaction_energy_eV": {"rev-vdW-DF2": 0.0, "r²SCAN+rVV10": -0.04, "optB88-vdW": 0.06, "RPBE": 0.04, "range": "0.10 eV, of values near zero (0.10 eV without RPBE)", "signs": "differ"}, "rates": {"about": "By transition-state theory, at kT/h over the highest in free energy of the top and the two sides, with no tunnelling, diffusion or count of equivalent paths. Where two fragments meet, a constant is per site, and is to be multiplied by both coverages. The adsorbate's atoms vibrate harmonically on a rigid slab, with imaginary modes and those under 50 cm⁻¹ raised to that, which understates the entropy of what is loosely bound.", "°C": [200, 300, 400], "forward": {"rev-vdW-DF2_zero_point_change_to_the_top_eV": -0.16, "rev-vdW-DF2_prefactor_over_the_top_at_300_°C_per_s": "1.1e+13", "log10_rate_constant_per_s": {"rev-vdW-DF2": [7.1, 8.2, 9.0], "r²SCAN+rVV10": [6.7, 7.9, 8.7], "optB88-vdW": [6.6, 7.8, 8.6], "RPBE": [6.7, 7.8, 8.7], "range": [0.5, 0.4, 0.4], "range_without_RPBE": [0.5, 0.4, 0.4]}}, "backward": {"rev-vdW-DF2_zero_point_change_to_the_top_eV": -0.03, "rev-vdW-DF2_prefactor_over_the_top_at_300_°C_per_s": "1.2e+13", "log10_rate_constant_per_s": {"rev-vdW-DF2": [5.8, 7.1, 8.1], "r²SCAN+rVV10": [5.1, 6.5, 7.5], "optB88-vdW": [5.9, 7.2, 8.1], "RPBE": [5.8, 7.1, 8.0], "range": [0.8, 0.7, 0.6], "range_without_RPBE": [0.8, 0.7, 0.6]}}}, "in_rev-vdW-DF2": {"apart": {"cyclo[C(CHC)CH(O)CHCCHCH]*": "C to 4 Ru; C to 1 Ru (×4); C to 2 Ru (×2); O to 1 Ru", "cyclo[C(CHC)CH(O)CHCCCH]*": "C to 4 Ru; C to 1 Ru (×4); C to 2 Ru (×2); O to 1 Ru", "H*": "H to 3 Ru"}, "along_the_path": {"before": {"eV_against_the_top_on_the_structures_mesh": -0.7, "parting_C7–H8_Å": 1.11, "bonded": "C to 4 Ru; C to 1 Ru (×4); C to 2 Ru (×2); O to 1 Ru"}, "top": {"eV_against_the_top_on_the_structures_mesh": 0.0, "parting_C7–H8_Å": 1.66, "bonded": "C to 4 Ru; C to 1 Ru (×4); C to 2 Ru (×2); H to 1 Ru; O to 1 Ru"}, "after": {"eV_against_the_top_on_the_structures_mesh": -0.58, "parting_C7–H8_Å": 2.79, "bonded": "C to 4 Ru; C to 1 Ru (×4); C to 2 Ru (×2); H to 2 Ru; O to 1 Ru"}}, "at_the_top": {"bonds_to_the_slab_Å": {"C1–Ru(s)": [2.03, 2.12, 2.18, 2.49], "C2–Ru(s)": [2.17], "C4–Ru(s)": [2.19], "C5–Ru(s)": [2.17], "C7–Ru(s)": [2.13, 2.15], "H8–Ru(s)": [1.68], "C9–Ru(s)": [2.06, 2.15], "C10–Ru(s)": [2.21], "O14–Ru(s)": [1.97]}, "own_bonds_Å": {"C1–C2": 1.45, "C2–C4": 1.46, "C4–C5": 1.5, "C5–C7": 1.46, "C7–C9": 1.44, "C9–C10": 1.43, "C4–C12": 1.55, "C10–C12": 1.52, "C12–O14": 1.43}, "bader_charge_e": -1.7, "bader_charges_e": {"C1": -0.54, "C2": -0.08, "C4": -0.11, "C5": -0.11, "C7": -0.22, "C9": -0.27, "C10": -0.11, "C12": 0.52, "O14": -0.94}, "work_function_eV": {"clean": 5.2, "with_it": 4.71}, "d_band_centre_of_the_bonded_atoms_when_clean_eV": -1.38, "largest_move_of_a_slab_atom_Å": 0.24, "wavenumbers_cm-1": "883i 168 193 211 320 331 353 382 411 419 434 455 477 496 524 552 563 590 668 730 782 807 848 872 911 923 966 1069 1110 1120 1178 1193 1236 1263 1267 1282 1330 1727 2844 3010 3022 3023", "structure_Å": "C1 0.00 0.00 1.01; C2 -0.52 -0.92 2.00; H3 0.17 -1.55 2.57; C4 -1.93 -1.30 2.00; C5 -3.07 -0.34 1.82; H6 -3.00 0.64 2.30; C7 -4.37 -0.87 1.41; H8 -5.60 0.15 1.83; C9 -4.60 -2.29 1.41; C10 -3.60 -3.19 1.90; H11 -3.88 -4.21 2.19; C12 -2.27 -2.74 2.48; H13 -2.28 -2.77 3.60; O14 -1.31 -3.70 2.06; Ru(s) 1.44 1.14 -0.16; Ru(s) 1.54 -1.48 -0.27; Ru(s) -1.16 1.34 0.02; Ru(s) -1.10 -1.51 -0.01; Ru(s) -3.34 -0.12 -0.33; Ru(s) -5.93 -0.08 0.19; Ru(s) -3.41 -2.90 -0.28; Ru(s) -6.08 -2.87 0.10; Ru(s) -1.12 -4.20 0.16"}}, "run_times": ["a search for a fragment's poses with the learned potential PET-MAD (70 atoms): 664 s on 16 vCPUs (Intel Xeon).", "a search for a step's saddles with the learned potential PET-MAD (70 atoms): 382 s on 16 vCPUs (Intel Xeon).", "rev-vdW-DF2 search for a saddle and its ends in our DFT code, with the learned potential PET-MAD choosing the steps (70 atoms): 664 s on 16 vCPUs (Intel Xeon).", "rev-vdW-DF2 relaxation of a slab in our DFT code (56 atoms): 27 s on 16 vCPUs (AMD EPYC).", "rev-vdW-DF2 single point on a slab in our DFT code, with a search for lower electronic states, 3 runs (56 to 70 atoms): 19 to 372 s each on 16 vCPUs (AMD EPYC, Intel Xeon).", "r²SCAN+rVV10 single point on a slab in our DFT code, with a search for lower electronic states, 2 runs (56 to 70 atoms): 134 to 259 s each on 16 vCPUs (AMD EPYC, Intel Xeon).", "optB88-vdW single point on a slab in our DFT code, with a search for lower electronic states, 2 runs (56 to 70 atoms): 45 to 78 s each on 16 vCPUs (AMD EPYC, Intel Xeon).", "RPBE single point on a slab in our DFT code, with a search for lower electronic states, 2 runs (56 to 70 atoms): 65 to 83 s each on 16 vCPUs (Intel Xeon).", "searches for saddles and their ends with a learned potential, and not DFT (70 atoms): 20 s on one shared H100.", "rev-vdW-DF2 force constants of an adsorbate by finite differences in our DFT code, 3 runs (70 atoms): 385 to 431 s each on 16 vCPUs (AMD EPYC, Intel Xeon)."]}